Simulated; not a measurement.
{"formula": "CaGa2O4", "space_group": "P2_1/c", "property": "lattice thermal conductivity", "of": {"temperature_K": 600}, "method": {"name": "the phonons' Boltzmann equation with three-phonon, four-phonon and isotope scattering, and wave-like tunnelling between branches, on forces from r²SCAN", "program": "The DFT code, phono3py 4.13 and FourPhonon 1.3, with our own scripts for the force constants", "known_error": "In our test of r²SCAN near 300 K on 7 crystals with such strongly damped phonons, it was typically a factor of 1.4 from the measured value, and mostly too low."}, "notes": ["The conductivity is a mean over directions, for the perfect lattice as it is at 0 K, whether or not that survives to this temperature.", "The force constants were fitted to the forces in 70 randomly displaced supercells, with Born charges found by perturbation theory with r²SCAN.", "The strongest bonds set the cubic forces' share, which says little of a loosely held atom.", "The carriers' medians are weighted by the heat that each mode carries, and that of the free path needn't be the product of the other two. These medians follow whichever modes still carry the heat, so more scattering can raise them.", "Branches are counted from the lowest at each wavevector.", "The phonons' mesh has 75 wavevectors, and a listed mode's share of the heat is that of all its equivalent wavevectors together. The modes nearest Γ also stand for the longer waves that the mesh misses, so their shares, and those of the lowest frequencies, depend on the mesh. The four-phonon rates are sampled at random, so the lifetime and share of a mode that is scattered mostly that way can be far off.", "Tunnelling between branches is in the conductivity, and is left out of the shares of the heat and of the medians.", "An element's sites are numbered in the order in which the structure lists them.", "Wavevectors q are in the reciprocal axes of the conventional cell.", "The remaining notes are on the crystal's structure and ground state.", "The gap in r²SCAN is typically 20 to 30% too narrow, by our tests."], "caution": "Some of these results are doubtful; see the notes after them.", "structure": {"cell": {"a": 7.967, "b": 8.807, "c": 10.588, "beta": 94.86}, "sites": [["Ca", "4e", -0.0009, 0.2127, 0.1297], ["Ca", "4e", 0.4615, 0.236, 0.1468], ["Ga", "4e", 0.1749, 0.554, 0.1392], ["Ga", "4e", 0.2356, 0.059, 0.3698], ["Ga", "4e", 0.2898, 0.6096, 0.6177], ["Ga", "4e", 0.3011, 0.0951, 0.8907], ["O", "4e", 0.029, 0.5285, 0.825], ["O", "4e", 0.1362, 0.7426, 0.0702], ["O", "4e", 0.2085, 0.0703, 0.044], ["O", "4e", 0.2317, 0.2454, 0.2856], ["O", "4e", 0.2753, 0.0848, 0.5411], ["O", "4e", 0.2752, 0.587, 0.303], ["O", "4e", 0.3723, 0.5633, 0.7819], ["O", "4e", 0.4871, 0.6639, 0.5525]], "relaxed_in": "r²SCAN", "starting_structure": "a measured one from the Crystallography Open Database"}, "values": {"conductivity_W_per_m_K": 1.5, "conductivity_by_axis_W_per_m_K": {"a": 1.4, "b": 1.5, "c": 1.6}, "isotopically_pure_conductivity_W_per_m_K": 1.5, "conductivity_in_100_nm_grains_W_per_m_K": 1.4, "conductivity_by_axis_within_one_100_nm_grain_W_per_m_K": {"a": 1.3, "b": 1.4, "c": 1.5}, "frequency_below_which_heat_is_carried_in_100_nm_grains_cm-1": {"50%": 45, "90%": 242}, "percent_of_heat_by_the_lowest_three_branches_in_100_nm_grains": 61, "lattice_thermal_diffusivity_mm2_per_s": 0.52, "isochoric_heat_capacity_MJ_per_m3_K": 2.89, "heat_carriers": {"median_free_path_nm": 11, "median_speed_km_per_s": 2.7, "median_lifetime_ps": 3.5, "percent_of_heat_capacity_that_carries_half_the_heat": 0.31}, "frequency_below_which_heat_is_carried_cm-1": {"50%": 43, "90%": 223}, "percent_of_heat_by_frequency_cm-1": {"0 to 50": 59, "50 to 100": 17, "100 to 150": 7, "150 to 200": 5, "200 to 250": 4, "250 to 300": 2, "300 to 350": 1, "over 350": 4}, "percent_of_heat_by_branch": {"1": 26, "2": 32, "3": 8, "4": 1, "5": 3, "6": 1, "7 to 168": 28}, "modes_that_carry_the_most_heat": [{"branch": 2, "at": "q = (1/5, 0, 0)", "equivalent_wavevectors": 2, "frequency_cm-1": 27, "speed_km_per_s": 3.2, "lifetime_ps": 16, "percent_of_heat": 6.6}, {"branch": 2, "at": "q = (1/5, 1/5, 0)", "equivalent_wavevectors": 4, "frequency_cm-1": 36, "speed_km_per_s": 3.1, "lifetime_ps": 8.3, "percent_of_heat": 5.8}, {"branch": 1, "at": "q = (1/5, 1/5, 0)", "equivalent_wavevectors": 4, "frequency_cm-1": 32, "speed_km_per_s": 2.8, "lifetime_ps": 10, "percent_of_heat": 5.6}, {"branch": 2, "at": "q = (0, 1/5, 1/3)", "equivalent_wavevectors": 4, "frequency_cm-1": 43, "speed_km_per_s": 3.3, "lifetime_ps": 5.6, "percent_of_heat": 5.1}, {"branch": 3, "at": "q = (0, 1/5, 0)", "equivalent_wavevectors": 2, "frequency_cm-1": 43, "speed_km_per_s": 5.3, "lifetime_ps": 4.4, "percent_of_heat": 4.4}, {"branch": 2, "at": "q = (0, 0, 1/3)", "equivalent_wavevectors": 2, "frequency_cm-1": 32, "speed_km_per_s": 2.9, "lifetime_ps": 7.7, "percent_of_heat": 3.6}, {"branch": 1, "at": "q = (0, 0, 1/3)", "equivalent_wavevectors": 2, "frequency_cm-1": 29, "speed_km_per_s": 2.7, "lifetime_ps": 8.0, "percent_of_heat": 3.5}, {"branch": 2, "at": "q = (0, 1/5, 0)", "equivalent_wavevectors": 2, "frequency_cm-1": 23, "speed_km_per_s": 3.0, "lifetime_ps": 9.6, "percent_of_heat": 3.2}], "heat_capacity_weighted_anharmonic_linewidth_percent_of_frequency": 6.1, "cubic_forces_at_classical_thermal_displacements_percent_of_harmonic": 24, "four_phonon_percent_of_heat_carrying_phonons_scattering": 26, "tunnelling_percent_of_conductivity": 59}, "ground_state": {"method": "r²SCAN", "program": "dft", "energy_above_hull_meV_per_atom": 1, "magnetic_order": "none"}, "notes_on_the_results": {"notes": ["The conductivity would be 19% higher without four-phonon scattering, and unchanged in the relaxation-time approximation.", "Our own correction for the longest sound waves, which phono3py's mesh samples poorly, gives 9% of the conductivity.", "The grains' walls are taken to scatter every phonon. The conductivity in grains includes 0.88 W/(m K) of tunnelling, which was calculated again with the walls' scattering added to the modes' widths. The values by axis within one grain include tunnelling.", "Tunnelling isn't calculated again for the mean values without four-phonon scattering and with one isotope of each element, but is held at 0.88 W/(m K).", "By the fitted force constants, the lowest optical mode at Γ is 56 cm⁻¹, with 42% of its kinetic energy on Ga (13% on Ga3 and 11% on Ga4), 33% on O and 25% on Ca (22% on Ca1); and the lowest mode of the waves that double the cell, at q = (0, 0, 1/2), is 42 cm⁻¹, with 54% of its kinetic energy on Ga (15% on Ga2 and 14% on Ga4), 26% on O and 20% on Ca (10% on Ca1). A mode can be low because its atoms are heavy, so these shares needn't show which atom is held most loosely.", "At 600 K its phonons are strongly damped. Heat then also shifts their frequencies, which is left out, and can change the value by a third or more.", "A separate calculation of its harmonic spectrum, by frozen waves, found no imaginary mode at its own wavevectors."]}, "run_times": {"this_property": ["Drawing of randomly displaced supercells: 10 s on 4 vCPUs (Intel Xeon).", "r²SCAN single point, 67 runs: from 37 s (224 atoms, 1 k-point) to 6.4 min (280 atoms, 1 k-point) on 4 vCPUs, summing to 2.2 h.", "r²SCAN single point, 5 runs: from 4 s (168 atoms, 4 k-points) to 5 s (280 atoms, 4 k-points) on one H100 GPU, summing to 20 s.", "r²SCAN single point, 2 runs (280 atoms): 35 s (2 k-points) and 2.4 min (4 k-points) on 16 vCPUs.", "r²SCAN DFPT permittivity and Born charges with their ground state (56 atoms, 18 k-points, further k-points of its own for the field's response): 92 s on 16 vCPUs (AMD EPYC).", "phono3py and FourPhonon, phonon Boltzmann transport with three-phonon scattering and randomly sampled four-phonon processes, after a fit of force constants to given forces (56 atoms, 75 three-phonon q-points): 21 min on 32 vCPUs (AMD EPYC).", "Together these used 21 vCPU-hours and 20 s of an H100."]}}